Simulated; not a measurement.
{"series": "A film of a tetragonal (P4mm) perovskite-type crystal (001), 17 cation planes thick, ending in AO, at the polar bulk's lattice, between Cr(001) electrodes", "what_changes": "the film", "about": "These values are gathered from the members' own records, and the series may have further members that aren't given here. A pair of members is compared in the methods that have both. The methods disagree on it if two put it in opposite orders, each by more than any stated margin, and it's otherwise too close to tell if one is within that margin. Signs are counted likewise. A percentage is null where the mean size is within the margin. Agreement between methods doesn't show that they're right.", "quantities": [{"quantity": "the upward polarisation in the film's middle, as a share of the bulk's at the same strain, after relaxing from the upward state", "methods_and_checks": ["Each is a shorted, periodic stack at 0 K, relaxed in r²SCAN+rVV10 in VASP from one domain, with interfaces that the learned potential PET-MAD proposed. The other methods are single points on that structure. The electrodes are strained onto the film, by amounts and in cells that can differ between members. An alloy is one ordered arrangement. A stack with an electrode of pure Fe, Co or Ni has collinear spin, and any other has no spin, even if it's magnetic. The barriers' changes on switching also miss our mark. Eight are a mean of 0.7 eV (130%) from measured ones, which is worse than guessing no change. SrRuO₃'s screening length on BaTiO₃ is 2.1 and 3.4 times two measured ones. An electrode twice as thick moved two stacks' changes by 0.05 eV (14 and 10%). Faces of nearly the same energy can have very different barriers, and the search can miss a lower one. Between HfO₂, Hf₀.₅Zr₀.₅O₂ and ZrO₂ on one electrode, beyond the usual shift between those films, 30% of the barriers differed by over 0.25 eV (14% of their mean), and the worst by 2.5 eV, which can reverse the change on switching. So such a difference may come from the face that was found, and not from the film or electrode."], "members": [{"member": "BaTiO₃", "note": "Its cell has 16 Å², with an electrode strained by up to 1%. Polarised upwards: Its polar displacements reverse part of the way across, and point inwards on both sides, so its polarisation and field are only means over two opposed domains. It has doubts on a rough line-up. ", "r²SCAN+rVV10": -0.01}, {"member": "PbTiO₃", "note": "Its cell has 15 Å², with an electrode strained by up to 3%. It has doubts on the k-mesh and a barrier that electrons in the film probably pin. ", "r²SCAN+rVV10": 1.02}, {"member": "PbZr₀.₅Ti₀.₅O₃", "note": "Its cell has 32 Å², with an electrode strained by up to 0%. Symmetry holds its faces, which may be at a saddle point. It has doubts on spin, carriers that may spill into the film in r²SCAN+rVV10 and a barrier that electrons in the film probably pin.", "r²SCAN+rVV10": 1.02}]}, {"quantity": "the electron barrier at the top electrode, with the polarisation pointing towards it, with HSE06's band edges, in eV", "methods_and_checks": ["Each is a shorted, periodic stack at 0 K, relaxed in r²SCAN+rVV10 in VASP from one domain, with interfaces that the learned potential PET-MAD proposed. The other methods are single points on that structure. The electrodes are strained onto the film, by amounts and in cells that can differ between members. An alloy is one ordered arrangement. A stack with an electrode of pure Fe, Co or Ni has collinear spin, and any other has no spin, even if it's magnetic. A barrier is the distance from the Fermi level to the film's band edge, extrapolated to its outermost cations along the straight line of the electrostatic potential at its middle's atoms, whose slope is the field. In a polar (001) fluorite that line is fitted with a tail from each face, which falls to 31% a plane, so its field is the one that the middle would have without the faces' distortions. The values with HSE06's edges are r²SCAN+rVV10's, moved by HSE06's shift of the edge in the film's bulk, so for one bulk their changes are r²SCAN+rVV10's own. These ideal interfaces miss our marks against measured ones, which are rough, oxidised and full of defects. Our 52 barriers with HSE06's edges are a mean of 0.6 eV (28%) off, counting three that we couldn't calculate as wholly wrong, and their changes between electrodes 0.47 eV (94%), with 71% of signs right. In GaN the Fermi level always came out too near the valence band, by up to 1.2 eV. In our own tests, HSE06 in the whole stack differed from its edges alone by a mean of 0.15 eV, and by up to 0.7 (25%). An electrode twice as thick moved two stacks' barriers by up to 0.07 eV (3%), and Quantum ESPRESSO matched VASP's PBEsol barriers to a mean of 0.01 eV (under 1%). Faces of nearly the same energy can have very different barriers, and the search can miss a lower one. Between HfO₂, Hf₀.₅Zr₀.₅O₂ and ZrO₂ on one electrode, beyond the usual shift between those films, 30% of the barriers differed by over 0.25 eV (14% of their mean), and the worst by 2.5 eV, which can reverse the change on switching. So such a difference may come from the face that was found, and not from the film or electrode."], "members": [{"member": "PbTiO₃", "note": "Its cell has 15 Å², with an electrode strained by up to 3%. It has doubts on the k-mesh and a barrier that electrons in the film probably pin. ", "HSE06's edges on r²SCAN+rVV10's line-up": 0.56}, {"member": "PbZr₀.₅Ti₀.₅O₃", "note": "Its cell has 32 Å², with an electrode strained by up to 0%. Symmetry holds its faces, which may be at a saddle point. It has doubts on spin, carriers that may spill into the film in r²SCAN+rVV10 and a barrier that electrons in the film probably pin.", "HSE06's edges on r²SCAN+rVV10's line-up": 0.63}]}, {"quantity": "the electron barrier at the top electrode, with the polarisation pointing towards it, in eV", "methods_and_checks": ["Each is a shorted, periodic stack at 0 K, relaxed in r²SCAN+rVV10 in VASP from one domain, with interfaces that the learned potential PET-MAD proposed. The other methods are single points on that structure. The electrodes are strained onto the film, by amounts and in cells that can differ between members. An alloy is one ordered arrangement. A stack with an electrode of pure Fe, Co or Ni has collinear spin, and any other has no spin, even if it's magnetic. A barrier is the distance from the Fermi level to the film's band edge, extrapolated to its outermost cations along the straight line of the electrostatic potential at its middle's atoms, whose slope is the field. In a polar (001) fluorite that line is fitted with a tail from each face, which falls to 31% a plane, so its field is the one that the middle would have without the faces' distortions. These ideal interfaces miss our marks against measured ones, which are rough, oxidised and full of defects. Our 52 barriers with HSE06's edges are a mean of 0.6 eV (28%) off, counting three that we couldn't calculate as wholly wrong, and their changes between electrodes 0.47 eV (94%), with 71% of signs right. In GaN the Fermi level always came out too near the valence band, by up to 1.2 eV. In our own tests, HSE06 in the whole stack differed from its edges alone by a mean of 0.15 eV, and by up to 0.7 (25%). An electrode twice as thick moved two stacks' barriers by up to 0.07 eV (3%), and Quantum ESPRESSO matched VASP's PBEsol barriers to a mean of 0.01 eV (under 1%). Faces of nearly the same energy can have very different barriers, and the search can miss a lower one. Between HfO₂, Hf₀.₅Zr₀.₅O₂ and ZrO₂ on one electrode, beyond the usual shift between those films, 30% of the barriers differed by over 0.25 eV (14% of their mean), and the worst by 2.5 eV, which can reverse the change on switching. So such a difference may come from the face that was found, and not from the film or electrode."], "members": [{"member": "PbTiO₃", "note": "Its cell has 15 Å², with an electrode strained by up to 3%. It has doubts on the k-mesh and a barrier that electrons in the film probably pin. ", "r²SCAN+rVV10": 0.04, "PBEsol": 0.02, "LDA": 0.01, "RPBE": 0.02}, {"member": "PbZr₀.₅Ti₀.₅O₃", "note": "Its cell has 32 Å², with an electrode strained by up to 0%. Symmetry holds its faces, which may be at a saddle point. It has doubts on spin, carriers that may spill into the film in r²SCAN+rVV10 and a barrier that electrons in the film probably pin.", "PBEsol": 0.23, "LDA": 0.2, "RPBE": 0.23}]}, {"quantity": "the electron barrier at the top electrode, with the polarisation pointing away from it, with HSE06's band edges, in eV", "methods_and_checks": ["Each is a shorted, periodic stack at 0 K, relaxed in r²SCAN+rVV10 in VASP from one domain, with interfaces that the learned potential PET-MAD proposed. The other methods are single points on that structure. The electrodes are strained onto the film, by amounts and in cells that can differ between members. An alloy is one ordered arrangement. A stack with an electrode of pure Fe, Co or Ni has collinear spin, and any other has no spin, even if it's magnetic. A barrier is the distance from the Fermi level to the film's band edge, extrapolated to its outermost cations along the straight line of the electrostatic potential at its middle's atoms, whose slope is the field. In a polar (001) fluorite that line is fitted with a tail from each face, which falls to 31% a plane, so its field is the one that the middle would have without the faces' distortions. The values with HSE06's edges are r²SCAN+rVV10's, moved by HSE06's shift of the edge in the film's bulk, so for one bulk their changes are r²SCAN+rVV10's own. These ideal interfaces miss our marks against measured ones, which are rough, oxidised and full of defects. Our 52 barriers with HSE06's edges are a mean of 0.6 eV (28%) off, counting three that we couldn't calculate as wholly wrong, and their changes between electrodes 0.47 eV (94%), with 71% of signs right. In GaN the Fermi level always came out too near the valence band, by up to 1.2 eV. In our own tests, HSE06 in the whole stack differed from its edges alone by a mean of 0.15 eV, and by up to 0.7 (25%). An electrode twice as thick moved two stacks' barriers by up to 0.07 eV (3%), and Quantum ESPRESSO matched VASP's PBEsol barriers to a mean of 0.01 eV (under 1%). Faces of nearly the same energy can have very different barriers, and the search can miss a lower one. Between HfO₂, Hf₀.₅Zr₀.₅O₂ and ZrO₂ on one electrode, beyond the usual shift between those films, 30% of the barriers differed by over 0.25 eV (14% of their mean), and the worst by 2.5 eV, which can reverse the change on switching. So such a difference may come from the face that was found, and not from the film or electrode."], "members": [{"member": "PbTiO₃", "note": "Its cell has 15 Å², with an electrode strained by up to 3%. It has doubts on the k-mesh and a barrier that electrons in the film probably pin. "}, {"member": "PbZr₀.₅Ti₀.₅O₃", "note": "Its cell has 32 Å², with an electrode strained by up to 0%. Symmetry holds its faces, which may be at a saddle point. It has doubts on spin, carriers that may spill into the film in r²SCAN+rVV10 and a barrier that electrons in the film probably pin.", "HSE06's edges on r²SCAN+rVV10's line-up": 0.42}]}, {"quantity": "the electron barrier at the top electrode, with the polarisation pointing away from it, in eV", "methods_and_checks": ["Each is a shorted, periodic stack at 0 K, relaxed in r²SCAN+rVV10 in VASP from one domain, with interfaces that the learned potential PET-MAD proposed. The other methods are single points on that structure. The electrodes are strained onto the film, by amounts and in cells that can differ between members. An alloy is one ordered arrangement. A stack with an electrode of pure Fe, Co or Ni has collinear spin, and any other has no spin, even if it's magnetic. A barrier is the distance from the Fermi level to the film's band edge, extrapolated to its outermost cations along the straight line of the electrostatic potential at its middle's atoms, whose slope is the field. In a polar (001) fluorite that line is fitted with a tail from each face, which falls to 31% a plane, so its field is the one that the middle would have without the faces' distortions. These ideal interfaces miss our marks against measured ones, which are rough, oxidised and full of defects. Our 52 barriers with HSE06's edges are a mean of 0.6 eV (28%) off, counting three that we couldn't calculate as wholly wrong, and their changes between electrodes 0.47 eV (94%), with 71% of signs right. In GaN the Fermi level always came out too near the valence band, by up to 1.2 eV. In our own tests, HSE06 in the whole stack differed from its edges alone by a mean of 0.15 eV, and by up to 0.7 (25%). An electrode twice as thick moved two stacks' barriers by up to 0.07 eV (3%), and Quantum ESPRESSO matched VASP's PBEsol barriers to a mean of 0.01 eV (under 1%). Faces of nearly the same energy can have very different barriers, and the search can miss a lower one. Between HfO₂, Hf₀.₅Zr₀.₅O₂ and ZrO₂ on one electrode, beyond the usual shift between those films, 30% of the barriers differed by over 0.25 eV (14% of their mean), and the worst by 2.5 eV, which can reverse the change on switching. So such a difference may come from the face that was found, and not from the film or electrode."], "members": [{"member": "PbTiO₃", "note": "Its cell has 15 Å², with an electrode strained by up to 3%. It has doubts on the k-mesh and a barrier that electrons in the film probably pin. ", "r²SCAN+rVV10": -0.13, "PBEsol": -0.14, "LDA": -0.14, "RPBE": -0.13}, {"member": "PbZr₀.₅Ti₀.₅O₃", "note": "Its cell has 32 Å², with an electrode strained by up to 0%. Symmetry holds its faces, which may be at a saddle point. It has doubts on spin, carriers that may spill into the film in r²SCAN+rVV10 and a barrier that electrons in the film probably pin.", "r²SCAN+rVV10": 0.12, "PBEsol": 0.14, "RPBE": 0.12}]}, {"quantity": "the top electrode's electron barrier with the polarisation pointing away from it, less that with it pointing towards it, in eV", "methods_and_checks": ["Each is a shorted, periodic stack at 0 K, relaxed in r²SCAN+rVV10 in VASP from one domain, with interfaces that the learned potential PET-MAD proposed. The other methods are single points on that structure. The electrodes are strained onto the film, by amounts and in cells that can differ between members. An alloy is one ordered arrangement. A stack with an electrode of pure Fe, Co or Ni has collinear spin, and any other has no spin, even if it's magnetic. A barrier is the distance from the Fermi level to the film's band edge, extrapolated to its outermost cations along the straight line of the electrostatic potential at its middle's atoms, whose slope is the field. In a polar (001) fluorite that line is fitted with a tail from each face, which falls to 31% a plane, so its field is the one that the middle would have without the faces' distortions. A cubic electrode on a perovskite starts from one registry in both polarities, and otherwise each polarity has its own lowest interfaces. A change in their bonding can outweigh the imperfect screening, and reverse the sign. The barriers' changes on switching also miss our mark. Eight are a mean of 0.7 eV (130%) from measured ones, which is worse than guessing no change. SrRuO₃'s screening length on BaTiO₃ is 2.1 and 3.4 times two measured ones. An electrode twice as thick moved two stacks' changes by 0.05 eV (14 and 10%). Faces of nearly the same energy can have very different barriers, and the search can miss a lower one. Between HfO₂, Hf₀.₅Zr₀.₅O₂ and ZrO₂ on one electrode, beyond the usual shift between those films, 30% of the barriers differed by over 0.25 eV (14% of their mean), and the worst by 2.5 eV, which can reverse the change on switching. So such a difference may come from the face that was found, and not from the film or electrode."], "members": [{"member": "PbTiO₃", "note": "Its cell has 15 Å², with an electrode strained by up to 3%. It has doubts on the k-mesh and a barrier that electrons in the film probably pin. "}, {"member": "PbZr₀.₅Ti₀.₅O₃", "note": "Its cell has 32 Å², with an electrode strained by up to 0%. Symmetry holds its faces, which may be at a saddle point. It has doubts on spin, carriers that may spill into the film in r²SCAN+rVV10 and a barrier that electrons in the film probably pin."}]}, {"quantity": "the top electrode's effective screening length, in Å", "methods_and_checks": ["Each is a shorted, periodic stack at 0 K, relaxed in r²SCAN+rVV10 in VASP from one domain, with interfaces that the learned potential PET-MAD proposed. The other methods are single points on that structure. The electrodes are strained onto the film, by amounts and in cells that can differ between members. An alloy is one ordered arrangement. A stack with an electrode of pure Fe, Co or Ni has collinear spin, and any other has no spin, even if it's magnetic. A barrier is the distance from the Fermi level to the film's band edge, extrapolated to its outermost cations along the straight line of the electrostatic potential at its middle's atoms, whose slope is the field. In a polar (001) fluorite that line is fitted with a tail from each face, which falls to 31% a plane, so its field is the one that the middle would have without the faces' distortions. The effective screening length is ε₀ times the barrier's change on switching, over the displacement field's. A cubic electrode on a perovskite starts from one registry in both polarities, and otherwise each polarity has its own lowest interfaces. A change in their bonding can outweigh the imperfect screening, and reverse the sign. The barriers' changes on switching also miss our mark. Eight are a mean of 0.7 eV (130%) from measured ones, which is worse than guessing no change. SrRuO₃'s screening length on BaTiO₃ is 2.1 and 3.4 times two measured ones. An electrode twice as thick moved two stacks' changes by 0.05 eV (14 and 10%). Faces of nearly the same energy can have very different barriers, and the search can miss a lower one. Between HfO₂, Hf₀.₅Zr₀.₅O₂ and ZrO₂ on one electrode, beyond the usual shift between those films, 30% of the barriers differed by over 0.25 eV (14% of their mean), and the worst by 2.5 eV, which can reverse the change on switching. So such a difference may come from the face that was found, and not from the film or electrode."], "members": [{"member": "PbTiO₃", "note": "Its cell has 15 Å², with an electrode strained by up to 3%. It has doubts on the k-mesh and a barrier that electrons in the film probably pin. "}, {"member": "PbZr₀.₅Ti₀.₅O₃", "note": "Its cell has 32 Å², with an electrode strained by up to 0%. Symmetry holds its faces, which may be at a saddle point. It has doubts on spin, carriers that may spill into the film in r²SCAN+rVV10 and a barrier that electrons in the film probably pin."}]}, {"quantity": "the field along the polarisation, in MV/cm", "methods_and_checks": ["Each is a shorted, periodic stack at 0 K, relaxed in r²SCAN+rVV10 in VASP from one domain, with interfaces that the learned potential PET-MAD proposed. The other methods are single points on that structure. The electrodes are strained onto the film, by amounts and in cells that can differ between members. An alloy is one ordered arrangement. A stack with an electrode of pure Fe, Co or Ni has collinear spin, and any other has no spin, even if it's magnetic. A barrier is the distance from the Fermi level to the film's band edge, extrapolated to its outermost cations along the straight line of the electrostatic potential at its middle's atoms, whose slope is the field. In a polar (001) fluorite that line is fitted with a tail from each face, which falls to 31% a plane, so its field is the one that the middle would have without the faces' distortions. A cubic electrode on a perovskite starts from one registry in both polarities, and otherwise each polarity has its own lowest interfaces. A change in their bonding can outweigh the imperfect screening, and reverse the sign. The barriers' changes on switching also miss our mark. Eight are a mean of 0.7 eV (130%) from measured ones, which is worse than guessing no change. SrRuO₃'s screening length on BaTiO₃ is 2.1 and 3.4 times two measured ones. An electrode twice as thick moved two stacks' changes by 0.05 eV (14 and 10%). Faces of nearly the same energy can have very different barriers, and the search can miss a lower one. Between HfO₂, Hf₀.₅Zr₀.₅O₂ and ZrO₂ on one electrode, beyond the usual shift between those films, 30% of the barriers differed by over 0.25 eV (14% of their mean), and the worst by 2.5 eV, which can reverse the change on switching. So such a difference may come from the face that was found, and not from the film or electrode."], "members": [{"member": "PbTiO₃", "note": "Its cell has 15 Å², with an electrode strained by up to 3%. It has doubts on the k-mesh and a barrier that electrons in the film probably pin. "}, {"member": "PbZr₀.₅Ti₀.₅O₃", "note": "Its cell has 32 Å², with an electrode strained by up to 0%. Symmetry holds its faces, which may be at a saddle point. It has doubts on spin, carriers that may spill into the film in r²SCAN+rVV10 and a barrier that electrons in the film probably pin."}]}]}